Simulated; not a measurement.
{"formula": "HgIn2Se4", "space_group": "I-4", "property": "relaxed structure and ground state", "method": {"name": "BLYP", "program": "dft", "in_general": "The crystal is relaxed with density functional theory in a plane-wave PAW code, using BLYP, a GGA functional, with spin. DFT starts from a learned potential's guess (PET-MAD or PET-OMat) where that lies near the starting structure, and from the starting structure too where the guess goes far. A few collinear magnetic orders are tried wherever a moment survives, and the relaxation keeps the starting symmetry unless such an order lowers it. All this is at 0 K, for perfectly ordered crystals, without zero-point energy, spin–orbit coupling, a Hubbard U or long-range dispersion forces."}, "structure": {"cell": {"a": 6.198, "c": 12.109}, "sites": [["Hg", "2a", 0, 0, 0], ["In", "2b", 0, 0, 0.5], ["In", "2c", 0, 0.5, 0.25], ["Se", "8g", 0.2313, 0.2545, 0.6348]], "relaxed_in": "BLYP", "starting_structure": "a measured one from the Crystallography Open Database", "before_relaxation": {"space_group": "I-4", "cell": {"a": 5.764, "c": 11.8}, "sites": [["Hg", "2a", 0, 0, 0], ["In", "2b", 0, 0, 0.5], ["In", "2c", 0, 0.5, 0.25], ["Se", "8g", 0.23, 0.27, 0.637]]}}, "values": {"volume_Å3_per_atom": 33.22, "density_g_per_cm3": 5.33, "formation_energy_eV_per_atom": -0.438, "band_gap_eV": 0.54, "least_direct_gap_eV": 0.54, "magnetic_order": "none"}, "measured": ["Measured at an unlisted temperature: a = 5.764 Å and c = 11.800 Å (Hahn et al., Zeitschrift für anorganische und allgemeine Chemie 279, 241, 1955; COD 1537377). The relaxed volume is 18.6% larger. In the measured cell, the relaxed fractional coordinates put every atom within 0.10 Å of its measured place."], "notes_on_the_results": {"notes": ["Relaxed HgIn₂Se₄: space group I-4, 7 atoms in the primitive cell, 33.22 Å³ per atom, 5.33 g/cm³", "Neighbours: Hg has 4 Se at 2.78 Å [HgSe₄ tetrahedron]. In1 has 4 Se at 2.69 Å [InSe₄ tetrahedron, angles 105 to 112°]. In2 has 4 Se at 2.68 Å [InSe₄ tetrahedron, angles 106 to 117°]. Se has 2 In at 2.68 and 2.69 Å and 1 Hg at 2.78 Å.", "Formation energy: −0.438 eV per atom, from solid Hg (space group R-3m), tetragonal In (space group I4/mmm) and trigonal Se (space group P3_121).", "Magnetism: no moments survive from a start with parallel spins.", "Band gap (BLYP): 0.54 eV, direct, at Γ."]}, "run_times": {"this_calculation": ["BLYP single point, 3 runs (7 atoms): from 9 s (4×4×4 k-mesh, spin-polarised) to 16 s (200 k-points) on 4 vCPUs (Intel Xeon), summing to 41 s.", "BLYP relaxation (7 atoms, 5×5×5 k-mesh, 6 steps): 15 s on 4 vCPUs (Intel Xeon).", "BLYP single point with band energies, 2 runs (7 atoms, 5×5×5 k-mesh): 16 s (bands at 87 k-points) and 21 s (bands at 3 k-points) on 4 vCPUs (Intel Xeon).", "Together these used 6.2 vCPU-minutes."]}}